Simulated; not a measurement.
{"formula": "H2SO5", "space_group": "Pbca", "property": "effective masses", "method": {"name": "r²SCAN+rVV10 without spin–orbit coupling or phonons, as the bare bands' conductivity masses, averaged over each edge's carriers at 300 K", "program": "The DFT code and BoltzTraP2 26.3.1"}, "notes": ["A carrier's mass is the harmonic mean over directions.", "The distance to the next band is the least at one k-point, among the states within 0.1 eV of the edge.", "Coordinates of k are in the reciprocal axes of the conventional cell.", "The remaining notes are on the crystal's structure and ground state.", "In a crystal of molecules, the gap in r²SCAN+rVV10 was typically 35 to 45% narrower than by G₀W₀ in our tests."], "caution": "Some of these results are doubtful; see the notes after them.", "structure": {"cell": {"a": 6.231, "b": 13.862, "c": 7.542}, "sites": [["H", "8c", 0.1634, 0.0771, 0.0864], ["H", "8c", 0.2073, 0.2325, 0.1289], ["S", "8c", 0.2293, 0.1177, 0.5636], ["O", "8c", 0.0253, 0.1193, 0.4791], ["O", "8c", 0.1048, 0.14, 0.0452], ["O", "8c", 0.1148, 0.6335, 0.3936], ["O", "8c", 0.1974, 0.5362, 0.6629], ["O", "8c", 0.2291, 0.7058, 0.6805]], "relaxed_in": "r²SCAN+rVV10", "starting_structure": "a calculated one from the Materials Project"}, "values": {"electron_mass_mₑ": 2.2, "electron_masses_by_direction_mₑ": {"along a": 0.8, "along b": 21, "along c": 24}, "electron_density_of_states_mass_mₑ": 7.3, "effective_density_of_conduction_states_at_300_K_per_cm3": 5e+20, "conduction_bottom_at": "zone-boundary point k = (0.5, 0, 0)", "distance_to_the_next_conduction_band_eV": 0.0, "hole_mass_mₑ": 5.5, "hole_masses_by_direction_mₑ": {"along b": 3.6, "along a": 6.6, "along c": 8.7}, "hole_density_of_states_mass_mₑ": 5.1, "effective_density_of_valence_states_at_300_K_per_cm3": 2.9e+20, "valence_top_at": "Γ", "distance_to_the_next_valence_band_eV": 0.0}, "ground_state": {"method": "r²SCAN+rVV10", "program": "dft", "energy_above_hull_meV_per_atom": 141, "magnetic_order": "none"}, "notes_on_the_results": {"notes": ["Two bands meet at the conduction bottom, to within 5 meV."], "on_the_method": {"known_error": "We have no test on crystals of molecules or on bands as narrow as its holes', whose masses depend strongly on the functional, and whose real carriers often hop as small polarons."}}, "run_times": {"this_property": ["r²SCAN+rVV10 single point with band energies, 7 runs (64 atoms, 18 k-points): from 14 s (bands at 1 k-point) to 2.0 min (bands at 320 k-points) on 16 vCPUs (Intel Xeon), summing to 7.4 min.", "BoltzTraP2, band interpolation and Boltzmann transport (64 atoms, 20 bands, 416 irreducible k-points): 10 s on 4 vCPUs (AMD EPYC).", "Together these used 2.0 vCPU-hours."]}}